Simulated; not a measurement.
{"material": "amorphous Si₂₀Ge₁₉As₁₅Te₄₆", "family": "selector and phase-change alloys", "design": {"base": "Te", "second": "Si", "second_percent": 20, "third": "Ge", "third_percent": 19, "fourth": "As", "fourth_percent": 15}, "nominal_atomic_percent": {"As": 15.0, "Ge": 19.0, "Si": 20.0, "Te": 46.0}, "method": "A learned potential (a NEP) cooled 6 melts of about 99 atoms (starting temperature 1200 K) at 0.7 K/ps, under 0.3 GPa, and another, PET-MAD, annealed them. r²SCAN+rVV10 then relaxed each glass's atoms and volume at 0 K. The melts were cooled under a load, which was chosen to bring six trial glasses near their measured densities. So fast a quench leaves more disorder than a real glass has, and the composition may really crystallise or unmix. The cells were relaxed in r²SCAN+rVV10 at one k-point, without spin, first by VASP and then more tightly by our DFT code, which moved a cell's atoms by up to 1.59 Å. The density, the neighbours, the spectrum and HSE06's levels are our DFT code's, of the cells as it left them. The moduli, the formation energy and any dielectric constant are VASP's, of the cells as VASP had left them. A cell counts as relaxed if no force is over 0.15 eV/Å. A learned potential proposes how the ions follow a strain or a field, and directions in which it slides are pinned. That can leave one cell's modulus a fifth too high. The moduli are Voigt's averages, an upper bound. Neighbours are counted within 0.4 Å of the sum of their covalent radii but not across four-membered rings, and their means are over the atoms. The mean bond length averages each kind of bond's median. The formation energy is from the elements' crystals and molecules, whose runs had their own cutoff and k-meshes, with no correction. The electrons' responses are plain r²SCAN's. The spectrum is our DFT code's, of independent electrons on a 2×2×2 mesh, with the empty bands raised by HSE06's shift. Tauc's line is fitted where α is 100,000 to 400,000 per cm. The index is at 1550 nm, from that spectrum alone. The index leaves out the defects' absorption, below the Tauc gap or under 0.25 eV in r²SCAN. From that cut up to the foot of the range of Tauc's fit, or to 0.2 eV above the cut if that is higher, ε₂ is capped by a curve of Tauc's form, (1 − cut/E)², which is scaled to meet the spectrum there, so that ε₂ falls to zero with no step. That shape is a choice. The index's standard error holds the cut and the cap still. A nearly gapless cell's index can be a fifth from the others'. In plain r²SCAN the mean gap of the cells is 0.46 eV at Γ, but 0.29 eV on the spectrum's mesh, so a gap at Γ can overstate a cell's band gap.", "check_against_measurements": {"summary": "Against measurements on chalcogenide films and glasses, this method's mean error, and its root-mean-square error in a change, were: density 3% low and 4% (32 cases, and 1 with no value); Young's modulus 14% low and 20% (32 cases); index 7% high and 11% (18 cases); dielectric constant κ 4% high and 24% (8 cases, and 2 with no value); Tauc gap 22% low and 29% (27 cases). Over amorphous materials of all sorts, they were 1% high and 2% for 50 bond lengths, and 1% high and 13% for 53 coordination numbers. Between like materials the Tauc gap did no better than predicting no change. There were too few cases to judge dielectric constant κ. No formation energy or thermal conductivity was compared. The check didn't have the cap on the spectrum, or our DFT code's relaxation, spectra and levels, so the errors with those are untested.", "properties": {"density": {"bar": "met", "least_change_taken_as_resolved": "10%"}, "Young's modulus": {"bar": "missed, with an error in a change of 20%, against a bar of 13% and 44% for predicting no change", "least_change_taken_as_resolved": "22%"}, "refractive index": {"bar": "missed, with an error in a change of 11%, against a bar of 3.5% and 22% for predicting no change", "least_change_taken_as_resolved": "13%"}, "mean bond length": {"bar": "missed, with an error in a change of 2.7% among films, against a bar of 2% and 22% for predicting no change", "least_change_taken_as_resolved": "4%"}, "mean coordination number": {"bar": "missed, with an error in a change of 13% (15% among films), against a bar of 10% and 69% for predicting no change", "least_change_taken_as_resolved": "17%"}}, "failed": {"Tauc gap, between like materials": "an error in a change of 29%, against a bar of 9% and 24% for predicting no change"}}, "density_g_per_cm3": {"mean": 4.822, "standard_error": 0.035, "cells": 6}, "youngs_modulus_gpa": null, "refractive_index": {"mean": 3.861, "standard_error": 0.076, "cells": 6}, "tauc_gap_ev": {"mean": 0.66, "standard_error": 0.054, "cells": 6}, "mean_coordination": {"mean": 2.926, "standard_error": 0.012, "cells": 6}, "mean_bond_length_angstrom": {"mean": 2.56, "standard_error": 0.005, "cells": 6}, "formation_energy_ev_per_atom": {"mean": 0.056, "standard_error": 0.002, "cells": 6}, "reuss_lower_bound_on_youngs_modulus_gpa": null, "neighbours": {"As": {"As": {"number": 0.422, "median_distance_angstrom": 2.484}, "Ge": {"number": 0.589, "median_distance_angstrom": 2.506}, "Si": {"number": 1.567, "median_distance_angstrom": 2.394}, "Te": {"number": 0.478, "median_distance_angstrom": 2.638}}, "Ge": {"As": {"number": 0.469, "median_distance_angstrom": 2.506}, "Ge": {"number": 0.496, "median_distance_angstrom": 2.555}, "Si": {"number": 0.239, "median_distance_angstrom": 2.436}, "Te": {"number": 2.31, "median_distance_angstrom": 2.691}}, "Si": {"As": {"number": 1.185, "median_distance_angstrom": 2.394}, "Ge": {"number": 0.227, "median_distance_angstrom": 2.436}, "Si": {"number": 0.387, "median_distance_angstrom": 2.349}, "Te": {"number": 2.202, "median_distance_angstrom": 2.537}}, "Te": {"As": {"number": 0.157, "median_distance_angstrom": 2.638}, "Ge": {"number": 0.953, "median_distance_angstrom": 2.691}, "Si": {"number": 0.956, "median_distance_angstrom": 2.537}, "Te": {"number": 0.109, "median_distance_angstrom": 2.838}}}, "spectrum": {"note": "Near and below the gap it includes the defect states that so fast a quench leaves. There one cell's transition can dominate, and so coarse a mesh can exaggerate it.", "photon_energy_ev": [0.2, 0.7, 1.2, 1.7, 2.2, 2.7, 3.2, 3.7], "epsilon_2": [0.0, 1.856, 4.682, 7.1, 9.232, 10.745, 11.958, 12.702]}, "each_cells_hse06_gap_between_levels_at_gamma_ev": [0.707, 0.603, 0.638, 0.667, 0.89, 0.682], "hse06_shift_of_the_spectrum_ev": 0.31, "each_cells_refractive_index": [4.123, 3.786, 3.812, 4.037, 3.633, 3.755], "static_dielectric_constant": null, "notes_on_the_results": {"why_null": "Values of youngs_modulus_gpa and reuss_lower_bound_on_youngs_modulus_gpa that aren't known to be sound are left out.", "remarks": ["Cell 1 gave no response to a field. As VASP had left it, its gap in r²SCAN is under 0.25 eV, which is too narrow for a finite field.", "Cell 2 gave no response to a field. As VASP had left it, its gap in r²SCAN is under 0.25 eV on the spectrum's finer mesh, which is too narrow for a finite field, and its response is left out.", "Cell 3 gave no response to a field. As VASP had left it, its gap in r²SCAN is under 0.25 eV on the spectrum's finer mesh, which is too narrow for a finite field, and its response is left out.", "HSE06's highest filled and lowest empty levels at Γ may be a defect's.", "HSE06's shift is how much further apart it puts the six levels on each side of the gap, on average, than r²SCAN does.", "Tauc's line is fitted to the cells' mean r²SCAN spectrum of independent electrons, raised by HSE06's shift, where α is 100,000 to 400,000 cm⁻¹.", "The cells that have a spectrum have a mean density of 4.822 g/cm³.", "These cells' mean spectrum absorbs at the index's wavelength (α is about 30,000 cm⁻¹, before any cap), so that figure is the real part.", "The index depends on the place and the shape of its cut. With a linear ramp from 0.2 eV below the cut to 0.2 eV above it, in place of the cap, it would be 3.938."]}, "run_times": ["melt and quench on a learned NEP in LAMMPS, and an anneal on PET-MAD-S 1.6, 6 runs (95 to 101 atoms): 695 to 1,445 s each on 4 vCPUs (AMD EPYC, Intel Xeon).", "r²SCAN+rVV10 relaxation in our DFT code, 6 runs (95 to 101 atoms): 60 to 158 s each on 8 vCPUs (AMD EPYC).", "r²SCAN optical spectrum and HSE06 levels in our DFT code, 6 runs (95 to 101 atoms): 120 to 347 s each on 16 vCPUs (AMD EPYC, Intel Xeon)."]}